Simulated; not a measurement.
{"formula": "YBiO4", "space_group": "C2/c", "property": "Bader charges", "method": {"name": "r²SCAN, with Bader's analysis of the density", "program": "our DFT code", "known_error": "In our tests on over 100 crystals, our DFT code's and VASP's mean charges of an element differed by 0.01 e in the median, and by about 0.3 e at most, in perchlorates, where our DFT code's match a calculation with all the electrons."}, "notes": ["A Bader charge is not an oxidation state: in a salt it's usually smaller, and in an alloy it also counts how the atoms share the space.", "Our own script averages the atoms' charges, and gives any maximum of the density on a bond between two like atoms of a non-metal or metalloid to those atoms.", "The values leave out spin–orbit coupling.", "The remaining notes are on the crystal's structure and ground state.", "The gap in r²SCAN is typically 20 to 30% too narrow, by our tests."], "values": {"mean_charges_e": {"Y": 2.3, "Bi": 2.57, "O": -1.22}, "mean_basin_volumes_Å3": {"Y": 12.1, "Bi": 13.1, "O": 13.5}}, "structure": {"cell": {"a": 7.219, "b": 11.115, "c": 5.237, "beta": 131.11}, "sites": [["Y", "4e", 0, 0.1352, 0.25], ["Bi", "4e", 0, 0.6035, 0.25], ["O", "8f", 0.1757, 0.2823, 0.6693], ["O", "8f", 0.2467, 0.472, 0.2342]], "relaxed_in": "r²SCAN", "starting_structure": "a calculated one from the Open Quantum Materials Database"}, "ground_state": {"method": "r²SCAN", "program": "our DFT code", "energy_above_hull_meV_per_atom": 0, "magnetic_order": "none"}, "run_times": {"this_property": ["Our DFT code, r²SCAN single point with Bader charges (12 atoms, 245 k-points): 16 s on 4 vCPUs (AMD EPYC)."]}}